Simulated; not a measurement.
{"material": "amorphous Ge₃₀Si₂₃Sb₉S₃₈", "family": "infrared chalcogenide glasses", "design": {"base": "S", "second": "Ge", "second_percent": 30, "third": "Sb", "third_percent": 9, "fourth": "Si", "fourth_percent": 23}, "nominal_atomic_percent": {"Ge": 30.0, "S": 38.0, "Sb": 9.0, "Si": 23.0}, "method": "One cell of this glass, which learned potentials quenched from the melt and DFT then relaxed. One cell's values scatter about the glass's. The melts were cooled under a load, which was chosen to bring six trial glasses near their measured densities. So fast a quench leaves more disorder than a real glass has, and the composition may really crystallise or unmix. VASP then calculated the cells in r²SCAN+rVV10 at one k-point, without spin. A cell counts as relaxed if no force is over 0.15 eV/Å. A learned potential proposes how the ions follow a strain or a field, and directions in which it slides are pinned. That can leave one cell's modulus a fifth too high. The moduli are Voigt's averages, an upper bound. Neighbours are counted within 0.4 Å of the sum of their covalent radii but not across four-membered rings, and their means are over the atoms. The mean bond length averages each kind of bond's median. The formation energy is from the elements' crystals and molecules, whose runs had their own cutoff and k-meshes, with no correction. The electrons' responses are plain r²SCAN's. The spectrum is of independent electrons on a finer mesh, with the empty bands raised by HSE06's shift. Tauc's line is fitted where α is 100,000 to 400,000 per cm. The index is at 1550 nm, from that spectrum alone. The index leaves out the defects' absorption, below the Tauc gap or under 0.25 eV in r²SCAN. A nearly gapless cell's index can be a fifth from the others'.", "check_against_measurements": {"summary": "Against measurements on chalcogenide films and glasses, this method's mean error, and its root-mean-square error in a change, were: density 3% low and 4% (32 cases, and 1 with no value); Young's modulus 14% low and 20% (32 cases); index 7% high and 11% (18 cases); dielectric constant κ 4% high and 24% (8 cases, and 2 with no value); Tauc gap 22% low and 29% (27 cases). Over amorphous materials of all sorts, they were 1% high and 2% for 50 bond lengths, and 1% high and 13% for 53 coordination numbers. Between like materials the Tauc gap did no better than predicting no change. There were too few cases to judge dielectric constant κ. No formation energy or thermal conductivity was compared.", "properties": {"density": {"bar": "met", "least_change_taken_as_resolved": "10%"}, "Young's modulus": {"bar": "missed, with an error in a change of 20%, against a bar of 13% and 44% for predicting no change", "least_change_taken_as_resolved": "22%"}, "refractive index": {"bar": "missed, with an error in a change of 11%, against a bar of 3.5% and 22% for predicting no change", "least_change_taken_as_resolved": "13%"}, "mean bond length": {"bar": "missed, with an error in a change of 2.7% among films, against a bar of 2% and 22% for predicting no change", "least_change_taken_as_resolved": "4%"}, "mean coordination number": {"bar": "missed, with an error in a change of 13% (15% among films), against a bar of 10% and 69% for predicting no change", "least_change_taken_as_resolved": "17%"}}, "failed": {"Tauc gap, between like materials": "an error in a change of 29%, against a bar of 9% and 24% for predicting no change"}}, "atoms_in_the_cell": {"Ge": 30, "S": 38, "Sb": 8, "Si": 23}, "density_g_per_cm3": 3.482, "youngs_modulus_gpa": 45.626, "mean_coordination": 3.111, "mean_bond_length_angstrom": 2.362, "formation_energy_ev_per_atom": -0.193, "refractive_index": 3.495, "tauc_gap_ev": 0.664, "bulk_modulus_gpa": 27.731, "shear_modulus_gpa": 18.611, "hse06_gap_between_levels_at_gamma_ev": 0.829, "failures": ["It gave no response to a field. Its ε∞ was very uneven or far too large, as a level in the gap can make it, and is left out."], "structure_from_the_learned_potential": {"cubic_cell_side_angstrom": 13.333, "positions_angstrom": {"Ge": [[3.382, 6.751, 9.007], [0.934, 6.578, 2.732], [2.048, 5.4, 12.227], [6.48, 5.683, 6.799], [1.158, 8.916, 1.956], [4.185, 4.859, 7.66], [0.11, 6.308, 5.007], [8.432, 8.779, 9.826], [10.104, 7.513, 5.975], [11.714, 6.983, 13.06], [7.592, 7.085, 13.211], [10.515, 8.415, 2.275], [12.575, 13.189, 3.563], [3.282, 3.387, 11.631], [11.516, 3.676, 2.241], [11.95, 4.387, 4.701], [10.405, 7.711, 8.469], [6.327, 11.502, 12.776], [4.0, 0.652, 8.593], [12.266, 0.831, 10.223], [9.983, 5.26, 8.96], [10.979, 11.2, 3.847], [3.18, 3.035, 9.048], [5.18, 8.964, 2.511], [3.367, 8.983, 0.808], [7.115, 6.921, 10.787], [10.958, 1.24, 2.459], [5.665, 5.82, 0.64], [12.727, 2.824, 6.548], [7.504, 5.213, 9.035]], "S": [[1.827, 0.075, 9.401], [11.072, 11.25, 6.209], [11.983, 1.092, 12.579], [4.224, 0.395, 2.36], [9.957, 1.41, 9.386], [4.982, 3.273, 4.138], [3.198, 5.785, 2.766], [6.319, 7.883, 7.691], [2.079, 1.73, 12.559], [0.353, 8.085, 10.83], [2.296, 0.867, 5.423], [12.07, 10.777, 9.617], [9.724, 12.996, 1.387], [3.591, 10.445, 8.652], [4.807, 0.35, 10.831], [9.518, 12.123, 11.369], [7.334, 1.95, 2.37], [12.333, 10.861, 13.115], [7.541, 12.008, 3.72], [9.899, 8.819, 11.682], [9.824, 1.329, 4.48], [2.459, 4.674, 6.017], [8.369, 8.587, 4.873], [0.607, 8.72, 7.446], [2.194, 11.824, 12.49], [1.72, 2.936, 2.857], [6.721, 0.965, 5.889], [9.496, 4.507, 1.582], [7.285, 11.078, 7.132], [8.464, 1.728, 12.499], [6.65, 10.665, 10.537], [12.996, 2.996, 10.289], [1.092, 12.91, 2.299], [4.4, 11.694, 5.248], [10.079, 4.504, 11.119], [3.211, 8.46, 5.595], [0.162, 5.538, 8.501], [7.044, 3.145, 9.825]], "Sb": [[5.611, 6.448, 3.229], [9.39, 5.096, 5.142], [0.11, 10.041, 4.205], [0.048, 11.731, 6.775], [5.58, 3.298, 13.126], [10.171, 3.125, 7.328], [0.029, 5.09, 0.682], [7.432, 9.491, 1.088]], "Si": [[0.753, 3.438, 8.543], [4.781, 7.493, 10.779], [2.37, 0.92, 3.282], [1.337, 6.308, 10.112], [6.814, 9.224, 6.146], [8.943, 2.743, 10.706], [0.124, 0.73, 5.62], [7.832, 0.765, 4.061], [12.371, 8.998, 0.829], [2.813, 8.676, 7.743], [6.44, 12.218, 5.555], [9.688, 6.508, 0.922], [3.051, 4.088, 4.091], [4.865, 9.646, 4.847], [2.765, 0.166, 11.303], [12.589, 8.746, 9.116], [10.994, 10.602, 11.484], [5.225, 2.285, 2.215], [4.664, 9.805, 10.455], [11.816, 7.951, 4.333], [3.973, 10.667, 12.539], [3.814, 6.95, 12.883], [10.057, 0.335, 12.745]]}}, "structure_relaxed_by_dft": {"cubic_cell_side_angstrom": 13.375, "positions_angstrom": {"Ge": [[3.421, 6.759, 9.065], [0.967, 6.615, 2.802], [2.037, 5.338, 12.277], [6.473, 5.694, 6.818], [1.148, 8.903, 1.868], [4.202, 4.853, 7.704], [0.162, 6.357, 5.089], [8.389, 8.79, 10.046], [10.151, 7.481, 6.046], [11.743, 6.972, 12.875], [7.605, 7.096, 0.012], [10.579, 8.694, 2.36], [12.5, 13.371, 3.426], [3.316, 3.341, 11.643], [11.582, 3.803, 2.234], [12.148, 4.388, 4.669], [10.436, 7.921, 8.559], [6.454, 11.563, 12.878], [3.747, 0.526, 8.611], [12.477, 0.807, 10.089], [9.891, 5.534, 9.254], [11.158, 11.197, 3.622], [3.214, 3.009, 9.065], [5.184, 8.915, 2.568], [3.417, 8.99, 0.851], [7.091, 6.917, 10.959], [10.906, 1.419, 2.388], [5.663, 5.779, 0.668], [12.972, 2.793, 6.505], [7.424, 5.301, 9.106]], "S": [[1.597, 13.285, 9.624], [10.877, 11.206, 5.971], [12.177, 0.994, 12.479], [4.152, 0.363, 2.332], [9.688, 1.724, 9.035], [4.914, 3.173, 4.212], [3.203, 5.709, 2.733], [6.313, 7.904, 7.751], [2.116, 1.717, 12.661], [0.505, 8.192, 10.877], [2.216, 0.61, 5.347], [12.114, 10.817, 9.63], [9.782, 13.169, 1.276], [3.688, 10.476, 8.736], [4.717, 0.256, 10.79], [9.647, 12.253, 11.259], [7.276, 1.935, 2.342], [12.384, 10.897, 13.151], [7.641, 12.067, 3.673], [9.871, 8.972, 11.818], [9.814, 1.457, 4.434], [2.47, 4.651, 6.047], [8.341, 8.379, 4.888], [0.658, 8.728, 7.492], [2.29, 11.76, 12.623], [1.638, 2.907, 2.917], [6.778, 0.911, 5.901], [9.561, 4.773, 1.835], [7.401, 11.033, 7.068], [8.571, 1.728, 12.41], [6.775, 10.655, 10.515], [13.051, 3.007, 10.271], [0.957, 12.977, 2.163], [4.501, 11.699, 5.228], [10.04, 4.544, 11.283], [3.235, 8.471, 5.658], [0.195, 5.584, 8.545], [6.881, 3.311, 10.03]], "Sb": [[5.603, 6.383, 3.278], [9.54, 4.868, 5.326], [0.107, 9.985, 4.153], [13.168, 11.659, 6.628], [5.551, 3.26, 13.202], [10.627, 3.539, 7.643], [13.366, 5.241, 0.702], [7.403, 9.534, 1.192]], "Si": [[0.829, 3.497, 8.57], [4.781, 7.489, 10.89], [2.271, 0.862, 3.219], [1.371, 6.341, 10.171], [6.842, 9.169, 6.151], [8.862, 2.862, 10.66], [0.051, 0.632, 5.523], [7.843, 0.789, 4.041], [12.392, 8.956, 0.764], [2.865, 8.716, 7.816], [6.549, 12.203, 5.515], [9.804, 6.703, 0.959], [3.018, 4.049, 4.108], [4.898, 9.631, 4.875], [2.724, 0.097, 11.44], [12.732, 8.812, 9.195], [11.066, 10.69, 11.51], [5.16, 2.253, 2.262], [4.755, 9.819, 10.53], [11.854, 7.922, 4.353], [4.139, 10.706, 12.668], [3.791, 6.923, 12.979], [10.206, 0.381, 12.65]]}}, "run_times": ["melt and quench on a learned NEP in LAMMPS, and an anneal on PET-MAD-S 1.6, 6 runs (99 to 101 atoms): 1,192 to 1,238 s each on 4 vCPUs (AMD EPYC).", "r²SCAN+rVV10 relaxation in VASP, 6 runs (99 to 101 atoms): 529 to 1,491 s each on 16 vCPUs (AMD EPYC, Intel Xeon).", "r²SCAN response to a field in VASP, 4 runs (99 to 101 atoms): 1,945 to 5,938 s each on 16 vCPUs (AMD EPYC, Intel Xeon).", "r²SCAN+rVV10 force constants in VASP, 4 runs (99 to 101 atoms): 496 to 627 s each on 16 vCPUs (AMD EPYC).", "r²SCAN+rVV10 elastic constants in VASP, 6 runs (99 to 101 atoms): 701 to 1,365 s each on 16 vCPUs (AMD EPYC, Intel Xeon).", "HSE06 levels in VASP, 4 runs (99 to 101 atoms): 128 to 211 s each on 16 vCPUs (AMD EPYC).", "r²SCAN optical spectrum in VASP, 4 runs (99 to 101 atoms): 410 to 617 s each on 16 vCPUs (AMD EPYC, Intel Xeon)."]}